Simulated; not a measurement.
{"formula": "La3Zn3Ga8", "space_group": "C2/m", "property": "plasma frequency and Fermi velocity", "method": {"name": "r²SCAN", "program": "The DFT code and BoltzTraP2 26.3.1", "known_error": "In our tests on 28 metals, its plasma frequencies missed the measured ones by 13% in the median and were mostly too high, most of all in the magnets Fe and FeSn, at 1.7 and 2.6 times the measured."}, "notes": ["BoltzTraP2 interpolated the bands from 11776 irreducible k-points. The sums over the Fermi surface are at 300 K, without spin–orbit coupling. The plasma frequency is Drude's, unscreened. All electrons are taken to have one mean free path λ, which isn't calculated. Correlations that make electrons heavier are left out."], "structure": {"cell": {"a": 16.342, "b": 4.393, "c": 9.818, "beta": 126.81}, "sites": [["La", "2a", 0, 0, 0], ["La", "4i", 0.3165, 0, 0.3183], ["Zn", "2c", 0, 0, 0.5], ["Zn", "4i", 0.3372, 0, 0.7028], ["Ga", "4i", 0.1464, 0, 0.4176], ["Ga", "4i", 0.1494, 0, 0.8761], ["Ga", "4i", 0.3425, 0, 0.9671], ["Ga", "4i", 0.5014, 0, 0.2879]], "relaxed_in": "r²SCAN", "starting_structure": "a calculated one from the Alexandria database"}, "values": {"plasma_frequency_eV": 4.02, "rms_fermi_velocity_1e5_m_per_s": 6.21, "resistivity_times_mean_free_path_1e-16_ohm_m2": 20.1, "lowest_plasma_frequency_eV": 3.19, "highest_plasma_frequency_eV": 4.57, "resistivity_times_mean_free_path_along_best_axis_1e-16_ohm_m2": 16.0, "resistivity_times_mean_free_path_along_worst_axis_1e-16_ohm_m2": 28.9}, "ground_state": {"method": "r²SCAN", "program": "dft", "energy_above_hull_meV_per_atom": 84, "magnetic_order": "none"}, "notes_on_the_results": {"notes": ["The plasma frequency is 4.57 eV along b, 4.17 at 4° from the normal to the bc plane and 3.19 at 4° from c, with a root mean square of 4.02. On their own k-mesh, these sums have 0.32 states per eV and atom at the Fermi level.", "The resistivity times λ is 16.0 × 10⁻¹⁶ Ω m² along b, 19.2 at 6° from the normal to the bc plane and 28.9 at 6° from c, with a harmonic mean of 20.1."]}, "run_times": {"this_property": ["r²SCAN single point with band energies, 17 runs (14 atoms, 160 k-points): from 15 s (bands at 85 k-points) to 1.8 min (bands at 1,963 k-points) on 16 vCPUs, summing to 19 min.", "BoltzTraP2, band interpolation and Boltzmann transport, 4 runs (14 atoms, 6 bands): from 3 s (85 irreducible k-points) to 13 s (1,412 irreducible k-points) on 4 vCPUs (AMD EPYC), summing to 24 s.", "BoltzTraP2, band interpolation and Boltzmann transport, 2 runs (14 atoms, 6 bands): 98 s (4,236 irreducible k-points) and 6.6 min (11,776 irreducible k-points) on 32 vCPUs.", "Together these used 9.5 vCPU-hours."]}}